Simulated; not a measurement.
{"formula": "TaCoRuGa", "space_group": "F-43m", "property": "relaxed structure and formation energy", "method": {"name": "r²SCAN", "program": "dft", "known_error": "On magnetic metals in our tests, it missed measured formation enthalpies by 0.08 eV per atom and volumes by 2% on average. Its competing phases and elements may have used any of our builds. Put on one zero, their energies agreed within 0.13 meV per atom in nine of ten, but about one magnetic run in fifty ended in another state."}, "notes": ["A learned potential took the relaxation's first steps, and DFT finished it. No distortion of lower symmetry was looked for, except any that an order of spins or orbitals brings, so the crystal may be unstable against one.", "The values with spin–orbit coupling rest on a further run, with no atom moved and the spins started along c. All the others leave it out.", "The hull is built from a list of measured and predicted phases of these elements, in the same method. Most of those were relaxed by a learned potential and then loosely by DFT, which in a few left the potential's cell as it was.", "In our tests the cohesive energies of 22 transition metals missed by 0.4 eV per atom on average, and a compound carries its elements' errors in proportion.", "The states at the Fermi level are averaged over about 0.1 eV.", "Our list of phases has no other structure of this formula, so none was compared.", "r²SCAN puts the magnetic metals Cr, Fe and Co too low in energy beside many of their compounds, so one that has been made can seem unstable, most of all where that element is among its competing phases. In our tests, the formation energies of CoSb, Co₂P, Zr₂Co, HfCo₂, FeGe, FeSi and Cr₃Si lay about 0.1 to 0.2 eV per atom above measured ones, but those of Pt's alloys with Cr or Fe (CrPt₃, FePt, FePt₃ and Fe₃Pt) lay about as far below.", "r²SCAN can give a metal moments that are too large, or that the real one lacks, and can choose the wrong order."], "structure": {"cell": {"a": 6.06}, "sites": [["Ta", "4a", 0, 0, 0], ["Co", "4c", 0.25, 0.25, 0.25], ["Ru", "4d", 0.75, 0.75, 0.75], ["Ga", "4b", 0.5, 0.5, 0.5]], "relaxed_in": "r²SCAN", "before_relaxation": {"source": "a calculated one from the Open Quantum Materials Database", "space_group": "F-43m", "cell": {"a": 6.091}, "sites": [["Ta", "4a", 0, 0, 0], ["Co", "4c", 0.25, 0.25, 0.25], ["Ru", "4d", 0.75, 0.75, 0.75], ["Ga", "4b", 0.5, 0.5, 0.5]]}}, "values": {"formation_energy_eV_per_atom": -0.436, "energy_above_hull_meV_per_atom": 76, "cohesive_energy_eV_per_atom": 5.89, "band_gap_eV": 0.0, "states_at_fermi_level_per_eV_per_atom": 0.32, "unenhanced_sommerfeld_coefficient_mJ_per_K2_per_mol_of_atoms": 0.75, "density_g_per_cm3": 12.26, "volume_Å3_per_atom": 13.91, "magnetic_order": "antiferromagnetic", "kind_of_order_is_decided_in_this_method": true, "net_moment_μB_per_formula_unit": 0.0, "formation_energy_with_spin_orbit_eV_per_atom": -0.438, "band_gap_with_spin_orbit_eV": 0.0, "states_at_fermi_level_with_spin_orbit_per_eV_per_atom": 0.32, "dimensions_of_bonding": 3, "is_polar": false, "nearest_neighbours_Å": {"Co–Ga": 2.62, "Ta–Ru": 2.62}, "neighbours": {"Ta": "4 Ru at 2.62 Å, 4 Co at 2.62 Å and 6 Ga at 3.03 Å", "Co": "4 Ga at 2.62 Å, 4 Ta at 2.62 Å and 6 Ru at 3.03 Å", "Ru": "4 Ta at 2.62 Å, 4 Ga at 2.62 Å and 6 Co at 3.03 Å", "Ga": "4 Co at 2.62 Å, 4 Ru at 2.62 Å and 6 Ta at 3.03 Å"}, "lowest_mixture_of_other_formulas": [{"formula": "Co2TaGa", "space_group": "Fm-3m", "share_of_atoms": 0.5, "formation_energy_eV_per_atom": -0.37, "structure_is_from": "the Materials Project"}, {"formula": "Ru2TaGa", "space_group": "Fm-3m", "share_of_atoms": 0.5, "formation_energy_eV_per_atom": -0.656, "structure_is_from": "the Materials Project"}], "energy_above_that_mixture_meV_per_atom": 76}, "notes_on_the_results": {"notes": ["The formation energy is relative to bcc Ta, ferromagnetic fcc Co (lower in r²SCAN than its usual form), hcp Ru and α-Ga."]}, "run_times": {"relaxation_and_ground_state": ["The learned potential PET-OMat, first guess at the structure, which DFT may not use (4 atoms): 7 s on 4 vCPUs (Intel Xeon).", "r²SCAN single point, 7 runs: from 5 s (4 atoms, 9×9×9 k-mesh, light settings) to 41 s (8 atoms, 768 k-points, spin-polarised) on 4 vCPUs (AMD EPYC), summing to 1.9 min.", "r²SCAN single point (16 atoms, 256 k-points, spin-polarised, light settings): 15 s on 16 vCPUs (AMD EPYC).", "r²SCAN relaxation (4 atoms, 9×9×9 k-mesh, spin-polarised, 4 steps): 11 s on 4 vCPUs (AMD EPYC).", "r²SCAN relaxation (4 atoms, 16×16×16 k-mesh, spin-polarised, 4 steps): 13 s on 16 vCPUs (AMD EPYC).", "r²SCAN single point with band energies (8 atoms, 768 k-points, bands at 193 k-points, spin-polarised): 23 s on 16 vCPUs (AMD EPYC).", "r²SCAN single point with density of states (8 atoms, 245 k-points, 1,960-point k-mesh for the density of states, spin-polarised): 13 s on 16 vCPUs (AMD EPYC).", "r²SCAN+SOC single point with density of states (8 atoms, 245 k-points, 1,960-point k-mesh for the density of states): 28 s on 16 vCPUs (AMD EPYC).", "Together these used 33 vCPU-minutes."]}}